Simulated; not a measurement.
{"property": "core-level binding energies and their shifts (XPS)", "surface": "bare α-Al₂O₃(0001)", "species": "Br2 (bromine), adsorbed whole. 1 of its Br is bonded to 1 Al of the surface.", "structure_from": "r²SCAN+rVV10 in our DFT code relaxed it, after a search with a learned potential. It's the lowest structure found in which the adsorbate stays whole, and its reactions, which may lead lower, weren't searched for. In that functional it lies at -0.77 eV from the clean slab and the free adsorbate.", "series": ["Core levels after adsorption of the halogens on bare α-Al₂O₃(0001), changing the halogen", "Core levels after adsorption of Br2 on bare oxides, changing the oxide", "Core levels after adsorption of Br2 on α-Al₂O₃(0001), changing how the surface is ended"], "slab": "The slab was cut from the bulk crystal, with 4 Al–O₃–Al layers, of which the lowest is held. Its back is bare and relaxed. Here its cell has 56 Al, 84 O and 2 Br in all, on 1.37 nm², which makes 0.73 of the added species per nm².", "definition": "A binding energy is the energy that takes one electron out of that atom's core shell, with the other electrons relaxed and the nuclei held, as in the main line of an X-ray photoelectron spectrum (XPS). It counts from the clean face's vacuum level, with the substrate's own lines held where they are on the clean face, as spectra are aligned in practice. A measured spectrum counts from the sample's Fermi level, and so lies several eV lower, so it's the distances between the lines here, the substrate's included, that compare with one. A shift is this line less the other, so that a positive one is a higher binding energy. Its initial-state part is the change in the depth of the shell's Kohn–Sham level without a hole, and its final-state part is the rest, which is negative where the hole is better screened. Satellites, multiplets and vibrations are left out.", "method": "Plane-wave PAW DFT in VASP 6.6.1, in r²SCAN, HSE06 and PBEsol, all on that one structure, with a cutoff of 450 eV, real-space projectors, Gaussian smearing of 0.05 eV, the Γ point, and the Coulomb kernel cut off across the vacuum. The PAW files are Al_GW, O and Br_GW. Each energy is the difference of two self-consistent total energies, with and without the hole (ΔSCF). The hole is spherical and has no spin, and the rest of the core is frozen. The runs have no spin. The electron leaves the slab. Our own classical correction turns the thin slab, with a hole in every cell, into a thick solid with one hole. It treats the hole as a charge in a layered dielectric (after Komsa and Pasquarello, Phys. Rev. Lett. 110, 095505, 2013), whose permittivity is the slab's own answer to a field in r²SCAN. With a hole the bands' fillings are held, with few or no empty bands, so VASP's warnings of too few bands and of their order are expected. The energy is minimised until a step gains under 3 meV, or for at most 16 steps (twice, if those still gain over 30), in PBEsol from the ground state's orbitals, and then in each other functional from the last one's. That aims at the state which grows out of the ground state, though where the hole pulls an empty level down, electrons can drift into it. Charges are Bader's, from critic2, and count the hole's own. They're only a rough guide to a shift, since a hole makes its atom's basin swell, and the border between two atoms of one element moves easily. So a species' gain of Bader electrons overstates what the hole draws from the slab, most of all where its atom is bonded to the surface. A bond here is a distance within about 0.4 Å of the sum of two covalent radii.", "scale": "The calculation gives only differences, so each functional is made to match one measured line of each element, which no shift depends on: Br 3d5/2 at 77.36 eV in HBr gas (as given by Beach, 1985); Al 2p3/2 at 72.7 eV from the Fermi level in aluminium (as given by Preobrajenski et al., 2021), with HSE06 made to match r²SCAN on AlCl3 gas instead; O 1s at 539.9 eV in H2O gas (as given by Ozaki et al., 2016). ", "known_errors": "Our lab check was on OH, water and small molecules on oxides, half of them on TiO₂. r²SCAN missed 14 measured shifts between two lines of one element in one sample by 0.30 eV on average, or 11% of their mean size (HSE06 by 0.31 eV and PBEsol by 0.29 eV), and by 1.1 at most, and had the right sign in 14 of the 14 of 0.2 eV or more. It missed 4 distances between lines of unlike elements by 0.34 eV on average, or 0.16% (HSE06 by 0.26 eV and PBEsol by 0.53 eV), and by 0.5 at most. That met our own marks. It had no case like this one, with such a species on this sort of substrate, so these values' errors may be larger. The scale of Al is set in a metallic crystal, and carries over to other materials less well. On such scales r²SCAN's binding energies of gases were off from measurements by -0.1 to +0.1 eV for Sn, -1.2 to -0.3 eV for Ti, -1.1 to -0.3 eV for Cr, +0.3 to +0.4 eV for Fe and +0.2 to +0.9 eV for Co (at most 0.3%), and no other element was tested. A distance between such a line and another element's has that error too, and shifts between like compounds should be surer. On the molecules by which we chose the PAW files, r²SCAN's shifts differed on average from those of all-electron PySCF, whose whole core relaxes, by 0.08 eV for Br (3%; 4 molecules; 0.01 eV in the final-state part alone), 0.15 eV for Al (6%; 6 molecules; 0.09 eV in the final-state part alone) and 0.03 eV for O (2%; 8 molecules; 0.05 eV in the final-state part alone). In tests on a few insulators and semiconductors, a line moved by 0.03 eV on average and 0.16 at most with the holes twice as far apart, at the same coverage (21 holes, in PBEsol); by 0.03 eV on average and 0.10 at most with a thicker slab (9 holes, in PBEsol); by 0.01 eV on average and 0.08 at most with a finer k-mesh (15 holes, in PBEsol); by 0.03 eV on average and 0.13 at most with a cutoff of 600 eV and exact projectors (9 holes, in r²SCAN). Between our thin slabs of one compound, the distance of the substrate's own lines from each other varies by up to about 0.4 eV (0.7 in SrTiO₃). No shift of a surface species from a free molecule was checked against measurements, and such a one also has the error of the face's vacuum level. The lines are for this coverage, and include the field of the species in the other cells. In three PBEsol tests outside metals, a quarter of the coverage moved a line by 0.14 to 0.37 eV, or 14 to 27% of the species' change to the vacuum level. A line also depends on its structure: bonds 0.02 Å shorter moved one molecule's Hf 4f by 0.22 eV.", "substrate": {"about": "Its own lines are of a hole on one atom near the clean slab's middle, which is only 3 Å under its outermost atoms, moved by their initial-state shifts to the mean of that element's atoms there.", "binding_energy_eV": {"Al 2p3/2": {"r²SCAN": 78.69, "HSE06": 78.57, "PBEsol": 78.47}, "O 1s": {"r²SCAN": 535.34, "HSE06": 535.24, "PBEsol": 535.46}}, "electronic_permittivity_in_the_slab's_middle_in_r²SCAN": 3.2, "change_of_the_vacuum_level_from_the_clean_face's_in_r²SCAN_eV": 0.11}, "lines": [{"line": "Br 3d5/2", "atom": "Br1", "which_is": "Br in Br2, bonded to Br, and to Al of the surface", "atoms_like_it_with_itself": 1, "bond_lengths_ang": {"Br": [2.36], "surface Al": [2.51]}, "height_over_the_clean_face's_outermost_heavy_atom_ang": 2.3, "binding_energy_eV": {"r²SCAN": null, "HSE06": null, "PBEsol": null}}, {"line": "Br 3d5/2", "atom": "Br2", "which_is": "Br in Br2, bonded to Br", "atoms_like_it_with_itself": 1, "bond_lengths_ang": {"Br": [2.36]}, "height_over_the_clean_face's_outermost_heavy_atom_ang": 4.5, "doubt": "Its energy was slow to settle, probably as electrons drifted into a level that the hole pulls down. So every functional's value may include some or all of that transfer, and a measured line may be split, or lie higher. The hole draws much of an electron from the slab, although it lies over 4 Å above the surface. That state may be weak in a spectrum, whose main line would then lie higher.", "binding_energy_eV": {"r²SCAN": 74.62, "HSE06": 75.0, "PBEsol": 74.6}, "shifts": [{"from": "free Br2's Br bonded to Br", "eV": {"r²SCAN": -2.85, "HSE06": -2.44, "PBEsol": -2.86}, "initial-state_part_in_r²SCAN_eV": -0.58, "final-state_part_in_r²SCAN_eV": -2.27}], "in_r²SCAN": {"bader_charge_without_and_with_the_hole_e": [-0.11, 0.32], "species'_gain_of_bader_electrons_with_the_hole": 0.51, "correction_for_the_hole's_images_already_included_eV": 2.44}}, {"line": "Al 2p3/2", "atom": "Al3", "which_is": "surface Al bonded to 3 O, and to Br of the species", "atoms_like_it_with_itself": 1, "bond_lengths_ang": {"O": [1.69, 1.69, 1.73], "species Br": [2.51]}, "height_over_the_clean_face's_outermost_heavy_atom_ang": 0.2, "binding_energy_eV": {"r²SCAN": 78.86, "HSE06": 78.82, "PBEsol": 78.7}, "shifts": [{"from": "the substrate's own line", "eV": {"r²SCAN": 0.17, "HSE06": 0.25, "PBEsol": 0.23}, "initial-state_part_in_r²SCAN_eV": 0.01, "final-state_part_in_r²SCAN_eV": 0.16}], "in_r²SCAN": {"bader_charge_without_and_with_the_hole_e": [2.45, 2.83], "correction_for_the_hole's_images_already_included_eV": 2.32}}], "agreement_of_the_functionals": {"shifts_whose_sign_they_agree_on": 2, "shifts_whose_sign_they_disagree_on": 0, "their_mean_span": "0.25 eV, or 17% of the shifts' mean size"}, "clean_face's_top_atoms'_binding_energies_in_r²SCAN_eV": ["Al bonded to 3 O, 0.0 Å deep: 79.04", "Al bonded to 6 O, 1.0 Å deep: 78.19", "Al bonded to 6 O, 1.3 Å deep: 78.65"], "structure": {"about": "In Å, with z along the outward normal. The atoms with lines are numbered, and the rest of the species and the slab's nearest atoms follow.", "cell_ang": [[12.576, 0.0, 0.0], [-6.288, 10.891, 0.0], [0.0, 0.0, 22.0]], "atoms": ["Br1 0.00 0.00 0.00", "Br2 -0.84 0.31 2.19", "Al3 -1.30 0.57 -2.07", "O -1.55 2.20 -2.43", "O -2.56 -0.50 -2.44", "O 0.28 -0.02 -2.46", "Al -3.06 2.62 -3.30", "O -2.79 1.18 -4.59", "Al -2.17 -2.02 -3.30", "O 0.03 1.55 -4.58", "O -1.05 -1.07 -4.59", "Al 1.43 1.09 -3.32", "O -4.19 1.52 -2.43", "Al -3.96 0.04 -3.58", "O 1.02 2.59 -2.42", "O -0.64 -2.45 -2.43", "Al -0.38 3.14 -3.57", "Al 0.52 -1.53 -3.61", "Al -1.27 0.55 -5.45"]}, "run_times": ["the ground state of a slab in VASP, in PBEsol and then r²SCAN and then HSE06, with its answer to a field (142 atoms): 2,075 s on 16 vCPUs (AMD EPYC).", "a core hole of a slab in VASP, in PBEsol and then r²SCAN and then HSE06, 3 runs (142 atoms): 971 to 1,485 s each on 16 vCPUs (AMD EPYC, Intel Xeon)."]}